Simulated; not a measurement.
{"formula": "Sr3Cu2Fe2O5S2", "space_group": "I4/mmm", "property": "phonon spectrum", "method": {"name": "harmonic phonons by finite displacements in r²SCAN", "program": "The DFT code for the forces and phonopy 4.13 for the interpolation, with our own scripts for the force constants and sums", "known_error": "In our tests of r²SCAN on magnetic insulators, mostly with a U, the highest optical frequency at Γ, without any longitudinal shift, was typically 1% from the measured one and at worst 35% (17 crystals), and the entropy, which lacks the spins' part, up to 22% too low (4)."}, "notes": ["The force constants are from frozen waves at 8 distinct wavevectors, on a superlattice that is at least 11 Å across.", "Its magnetic state has less symmetry than its space group, as has any distortion that comes with it, which can split modes, and where it makes two kinds of one named point, the softer is listed.", "The LO–TO splitting is from Born charges and ε∞ found by perturbation theory with PBEsol+U, on the crystal as relaxed in PBEsol+U, with a U of 3.5 eV on Fe, so the longitudinal modes and the highest frequency are less sure than the rest.", "The optical frequencies at Γ are without the shift of the longitudinal modes.", "The sums over the modes are given whether or not the crystal survives to each temperature, and leave out anharmonicity, thermal expansion and the spins' part.", "An instability between the calculated wavevectors could be missed, as could a weak one to a uniform strain.", "The Debye temperature is that of a Debye spectrum with the same mean frequency, and can lie far from the usual one, which rests on the sound waves.", "The dispersion's lines are in the reciprocal axes of the conventional cell, and run from Γ up to the wave that doubles the primitive cell. A point with * is interpolated, which is least sure for the lowest branches, and can make a real mode imaginary. At ζ = 0 the longitudinal modes have their shift for that direction. The moments make some equivalent directions unlike. Each line is only one of those, and its indices don't say which.", "Wavevectors q are in the reciprocal axes of the conventional cell.", "The remaining notes are on the crystal's structure and ground state.", "r²SCAN can choose the wrong magnetic order, or give one to a crystal that really has none."], "caution": "The crystal's structure or ground state is in some doubt; see the notes after the results.", "structure": {"cell": {"a": 3.901, "c": 26.477}, "sites": [["Sr", "2a", 0, 0, 0], ["Sr", "4e", 0, 0, 0.1414], ["Cu", "4d", 0, 0.5, 0.25], ["Fe", "4e", 0, 0, 0.4291], ["O", "2b", 0, 0, 0.5], ["O", "8g", 0, 0.5, 0.0811], ["S", "4e", 0, 0, 0.3028]], "relaxed_in": "r²SCAN", "starting_structure": "a calculated one from the Materials Project"}, "values": {"has_imaginary_modes": false, "highest_frequency_cm-1": 757, "optical_frequencies_at_gamma_cm-1": [61, 61, 70, 70, 86, 90, 90, 94, 94, 95, 129, 139, 161, 161, 177, 177, 178, 178, 185, 194, 228, 237, 237, 240, 252, 252, 266, 283, 288, 288, 289, 289, 371, 461, 534, 534, 539, 539, 732], "highest_longitudinal_frequency_at_gamma_cm-1": 757, "frequencies_at_zone_boundary_cm-1": {"q = (0, 0, 1)": [36, 36, 41, 41, 55, 65, 79, 79, 83, 83, 95, 97, 97, 145, 147, 166, 166, 168, 168, 182, 182, 189, 227, 229, 237, 237, 240, 252, 252, 269, 283, 288, 288, 289, 289, 438, 461, 534, 534, 539, 539, 752], "q = (1/2, 0, 1/2)": [60, 68, 68, 80, 84, 84, 87, 89, 98, 117, 123, 124, 125, 126, 165, 165, 171, 188, 194, 204, 205, 210, 211, 241, 265, 275, 280, 287, 294, 301, 306, 357, 359, 361, 371, 417, 441, 505, 511, 525, 572, 712], "q = (1/2, 1/2, 0)": [70, 74, 75, 76, 76, 83, 84, 90, 92, 126, 126, 142, 145, 145, 147, 158, 159, 179, 183, 197, 239, 244, 244, 249, 267, 275, 281, 285, 310, 318, 318, 323, 323, 360, 363, 365, 365, 477, 484, 589, 636, 711]}, "dispersion_cm-1": {"(ζ, 0, 0)": {"ζ = 0": [0, 0, 0, 61, 61, 70, 70, 86, 90, 90, 94, 95, 102, 129, 139, 161, 161, 177, 178, 178, 185, 192, 194, 228, 237, 237, 240, 252, 258, 266, 283, 288, 289, 289, 371, 388, 461, 534, 534, 539, 585, 732], "ζ = 1/2*": [60, 69, 69, 80, 84, 86, 87, 89, 98, 117, 123, 123, 125, 126, 165, 165, 171, 188, 194, 204, 205, 209, 212, 241, 265, 274, 281, 287, 294, 301, 306, 357, 359, 361, 371, 417, 441, 505, 511, 525, 572, 712], "ζ = 1": [36, 36, 41, 41, 55, 65, 79, 79, 83, 83, 95, 97, 97, 145, 147, 166, 166, 168, 168, 182, 182, 189, 227, 229, 237, 237, 240, 252, 252, 269, 283, 288, 288, 289, 289, 438, 461, 534, 534, 539, 539, 752]}, "(ζ, ζ, 0)": {"ζ = 0": [0, 0, 0, 61, 61, 70, 70, 86, 90, 90, 94, 95, 102, 129, 139, 161, 161, 177, 178, 178, 185, 192, 194, 228, 237, 237, 240, 252, 258, 266, 283, 288, 289, 289, 371, 388, 461, 534, 534, 539, 585, 732], "ζ = 1/4*": [55, 65, 72, 73, 80, 84, 85, 89, 108, 108, 113, 114, 117, 145, 148, 157, 177, 188, 194, 219, 221, 225, 234, 250, 255, 259, 265, 267, 273, 287, 289, 312, 325, 331, 393, 434, 447, 452, 453, 576, 628, 719], "ζ = 1/2": [70, 74, 75, 76, 76, 83, 84, 90, 92, 126, 126, 142, 145, 145, 147, 158, 159, 179, 183, 197, 239, 244, 244, 249, 267, 275, 281, 285, 310, 318, 318, 323, 323, 360, 363, 365, 365, 477, 484, 589, 636, 711]}, "(0, 0, ζ)": {"ζ = 0": [0, 0, 0, 61, 61, 70, 70, 90, 90, 94, 94, 95, 96, 139, 147, 161, 161, 177, 177, 178, 178, 185, 228, 228, 237, 237, 240, 252, 252, 266, 283, 288, 288, 289, 289, 436, 461, 534, 534, 539, 539, 757], "ζ = 1/2*": [20, 20, 31, 53, 53, 75, 75, 85, 87, 87, 95, 96, 96, 142, 147, 163, 163, 172, 172, 181, 181, 187, 227, 229, 237, 237, 240, 252, 252, 268, 283, 288, 288, 289, 289, 437, 461, 534, 534, 539, 539, 754], "ζ = 1": [36, 36, 41, 41, 55, 65, 79, 79, 83, 83, 95, 97, 97, 145, 147, 166, 166, 168, 168, 182, 182, 189, 227, 229, 237, 237, 240, 252, 252, 269, 283, 288, 288, 289, 289, 438, 461, 534, 534, 539, 539, 752]}}, "density_of_states": {"bin_width_cm-1": 40, "percent_of_modes": [0, 11, 16, 10, 10, 10, 11, 8, 5, 3, 3, 3, 2, 2, 2, 2, 0, 2, 1]}, "mean_frequency_cm-1": 245, "mean_frequency_by_element_cm-1": {"Sr": 130, "Cu": 92, "Fe": 261, "O": 375, "S": 226}, "debye_temperature_of_the_mean_frequency_K": 469, "widest_gap_cm-1": 74, "branch_groups": [{"branches": 41, "range_cm-1": [0, 637], "kinetic_energy_percent": {"O": 34, "Sr": 22, "Cu": 15, "S": 15, "Fe": 14}}, {"branches": 1, "range_cm-1": [711, 757], "kinetic_energy_percent": {"O": 94}}], "zero_point_energy_meV_per_atom": 45.5, "vibrational_free_energy_meV_per_atom": {"50 K": 45, "100 K": 42, "200 K": 27, "298 K": 2, "600 K": -113, "1000 K": -323}, "vibrational_entropy_J_per_K_mol_atoms": {"50 K": 2.8, "100 K": 8.9, "200 K": 19.8, "298 K": 27.9, "600 K": 44.0, "1000 K": 56.5}, "isochoric_heat_capacity_J_per_K_mol_atoms": {"50 K": 5.6, "100 K": 12.2, "200 K": 19.0, "298 K": 21.7, "600 K": 24.0, "1000 K": 24.6}, "isochoric_specific_heat_at_298_K_J_per_g_K": 0.47, "mean_on_site_force_constant_N_per_m": {"Sr": 104, "Cu": 37, "Fe": 263, "O": 158, "S": 103}, "rms_displacement_along_one_axis_at_298_K_Å": {"Sr": 0.091, "Cu": 0.133, "Fe": 0.07, "O": 0.096, "S": 0.089}, "rms_displacement_along_one_axis_at_0_K_Å": {"Sr": 0.042, "Cu": 0.057, "Fe": 0.038, "O": 0.061, "S": 0.052}, "rms_displacement_by_axis_at_298_K_Å": {"Sr": {"c": 0.102, "perpendicular to c": 0.085}, "Cu": {"c": 0.124, "perpendicular to c": 0.137}, "Fe": {"c": 0.071, "perpendicular to c": 0.069}, "O": {"c": 0.108, "perpendicular to c": 0.09}, "S": {"c": 0.095, "perpendicular to c": 0.086}}}, "ground_state": {"method": "r²SCAN", "program": "dft", "energy_above_hull_meV_per_atom": 0, "magnetic_order": "antiferromagnetic"}, "notes_on_the_results": {"notes": ["The zone's boundary is listed only where a wave doubles the cell. The softest mode there has 55% of its kinetic energy on Sr, 24% on Fe and 16% on O, and moves the atoms mostly perpendicular to c. Sr moves furthest.", "The forces are those of its calculated antiferromagnetic order at 0 K.", "The remaining notes are on the crystal's structure and ground state.", "Without a U, the gap in r²SCAN of a compound with moments on an open d shell can be several times too narrow."]}, "run_times": {"this_property": ["r²SCAN single point, 89 runs (spin-polarised): from 47 s (28 atoms, 160 k-points) to 5.6 min (56 atoms, 80 k-points) on 16 vCPUs, summing to 5.2 h.", "PBEsol+U single point (28 atoms, 20 k-points, spin-polarised): 28 s on 4 vCPUs (AMD EPYC).", "PBEsol+U single point, 2 runs (28 atoms, spin-polarised): 29 s (100 k-points) and 38 s (160 k-points) on 16 vCPUs (AMD EPYC).", "PBEsol+U relaxation (28 atoms, 60 k-points, spin-polarised, 6 steps): 32 s on 16 vCPUs (AMD EPYC).", "PBEsol+U single point with band energies, 2 runs (28 atoms, 100 k-points, spin-polarised): 39 s (bands at 39 k-points) and 55 s (bands at 83 k-points) on 16 vCPUs (AMD EPYC).", "PBEsol+U DFPT permittivity and Born charges with their ground state (28 atoms, 60 k-points, 288-point k-mesh for the field's response in a reduced basis, spin-polarised): 13 min on 32 vCPUs (AMD EPYC).", "phonopy, phonon spectrum and thermal properties from given force constants (14 atoms): 8 s on 4 vCPUs (Intel Xeon).", "phonopy, phonon density of states from given force constants (14 atoms): 5 s on 4 vCPUs (Intel Xeon).", "phonopy, phonon dispersion from given force constants (14 atoms): 2 s on 4 vCPUs (Intel Xeon).", "Together these used 92 vCPU-hours."]}}